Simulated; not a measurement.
{"formula": "Mn3F8·12H2O", "space_group": "P-1", "property": "orbital make-up of the electronic states", "method": {"name": "r²SCAN+U+rVV10 (U = 1.7 eV on Mn), with Löwdin's projections of the states", "program": "our DFT code", "known_error": "In our tests on eleven compounds of Cr to Ni, VASP's U, which acts on other orbitals than our DFT code's, gave the d states 1 to 9 points more of the valence edge, in one made the lowest empty state another band's, and moved the d states' centre up by up to 0.4 eV and the anion's p down by up to 0.6 in the five where those were compared, while another choice of orbitals often changes a share by 10 to 60% of itself."}, "notes": ["Our DFT code projects the states on free atoms' orbitals, made orthogonal by Löwdin's method, and our own script averages over energy, so counts and shares are approximate.", "A shell's centre is the mean energy of the middle 80% of its filled states, over all its element's atoms, and its marks are the means around their 10% and 90% points. Its count includes its share of the bonds, so a formally empty shell has one too.", "What a shell has below the lowest energy that is counted, as in the 2s bands of N, O and F, is left out, so its count can be short.", "Energies are from the valence-band top, and states are counted down to −12 eV. A shell may have gaps between its marks, so its centre is a mean and needn't be a level. Weight in a distant band can pull a mark far out, and the centre too.", "The U lowers the filled states of the shell that it acts on and raises the empty ones, so these figures depend on its size.", "The shares of the highest filled and the lowest empty state are means over any states that are degenerate with them. Those within 0.3 eV can differ, since a flatter band nearby can outweigh that state.", "The rest of the states lies in shells that aren't named, such as most elements' outer s, or in no orbital, as between the atoms. Most metals' empty p shells aren't projected on, so their neighbours' counts and shares take in part of that weight.", "The remaining notes are on the crystal's structure and ground state.", "In our tests on oxides of divalent Mn or Ni, the gap in r²SCAN with a U was mostly too narrow, by up to 1.8 eV.", "r²SCAN+U+rVV10 can choose the wrong magnetic order, or give one to a crystal that really has none."], "caution": "The crystal's structure or ground state is in some doubt; see the notes after the results.", "structure": {"cell": {"a": 6.074, "b": 8.843, "c": 9.198, "alpha": 109.81, "beta": 102, "gamma": 108.95}, "sites": [["Mn", "1a", 0, 0, 0], ["Mn", "2i", 0.1467, 0.6919, 0.3773], ["O", "2i", 0.0435, 0.943, 0.7618], ["O", "2i", 0.1778, 0.2883, 0.0657], ["O", "2i", 0.2317, 0.4231, 0.6228], ["O", "2i", 0.3439, 0.0016, 0.1098], ["O", "2i", 0.417, 0.7033, 0.0251], ["O", "2i", 0.4803, 0.2187, 0.6533], ["H", "2i", 0.0201, 0.0066, 0.3074], ["H", "2i", 0.0974, 0.3234, 0.987], ["H", "2i", 0.1179, 0.8715, 0.7033], ["H", "2i", 0.1868, 0.365, 0.1754], ["H", "2i", 0.2376, 0.4552, 0.5316], ["H", "2i", 0.2648, 0.594, 0.956], ["H", "2i", 0.3269, 0.3524, 0.6241], ["H", "2i", 0.3558, 0.0967, 0.5786], ["H", "2i", 0.3814, 0.8979, 0.0709], ["H", "2i", 0.4663, 0.0859, 0.2199], ["H", "2i", 0.4585, 0.304, 0.0263], ["H", "2i", 0.4968, 0.7608, 0.2306], ["F", "2i", -0.0059, 0.3943, 0.8499], ["F", "2i", 0.1356, 0.909, 0.4122], ["F", "2i", 0.1751, 0.4819, 0.3515], ["F", "2i", 0.2892, 0.7789, 0.6037]], "relaxed_in": "r²SCAN+U+rVV10 (U = 1.7 eV on Mn)", "starting_structure": "a calculated one from the Materials Project"}, "values": {"filled_shells": {"Mn 3d": {"electrons_per_atom": 4.9, "centre_eV": -3.54, "lower_mark_eV": -6.4, "upper_mark_eV": -0.6}, "O 2p": {"electrons_per_atom": 5.1, "centre_eV": -5.07, "lower_mark_eV": -8.7, "upper_mark_eV": -2.4}, "H 1s": {"electrons_per_atom": 0.3, "centre_eV": -8.21, "lower_mark_eV": -8.9, "upper_mark_eV": -5.6}, "F 2p": {"electrons_per_atom": 5.6, "centre_eV": -4.57, "lower_mark_eV": -6.5, "upper_mark_eV": -3.2}}, "shares_within_0.3_eV_of_the_valence_band_top_percent": {"Mn 3d": 68, "O 2p": 25, "H 1s": 1, "F 2p": 1, "the rest": 6}, "shares_within_0.3_eV_of_the_conduction_band_bottom_percent": {"Mn 3d": 64, "F 2p": 31, "O 2p": 1, "H 1s": 1, "the rest": 4}, "shares_of_the_highest_filled_state_percent": {"Mn 3d": 68, "O 2p": 25, "H 1s": 1, "F 2p": 1, "the rest": 6}, "shares_of_the_lowest_empty_state_percent": {"Mn 3d": 64, "F 2p": 30, "O 2p": 1, "H 1s": 1, "the rest": 4}, "other_spins_edge_below_the_valence_band_top_eV": 2.09, "other_spins_edge_above_the_conduction_band_bottom_eV": 1.97, "top_and_bottom_have_opposite_spins": false}, "ground_state": {"method": "r²SCAN+U+rVV10", "program": "our DFT code", "energy_above_hull_meV_per_atom": 0, "magnetic_order": "ferromagnetic", "kind_of_order_is_decided_in_this_method": false}, "notes_on_the_results": {"notes": ["The remaining notes are on the crystal's structure and ground state.", "The magnetic order is undecided, since the lowest states are too close to rank with confidence.", "The electrons with a U may settle in several states, and this is the lowest that a search found in this cell."]}, "run_times": {"this_property": ["Our DFT code, r²SCAN+U+rVV10 single point with density of states (47 atoms, 60 k-points, 616-point k-mesh for the density of states, spin-polarised): 2.8 min on 16 vCPUs (AMD EPYC)."]}}